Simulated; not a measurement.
{"series": "Core levels after a step on several surfaces: Zr(NMe₂)₄ dissociates at its bond to NMe₂", "what_changes": "the surface", "about": "These values are gathered from the members' own records, and the series may have further members that aren't given here. A pair of members is compared in the methods that have both. The methods disagree on it if two put it in opposite orders, each by more than any stated margin, and it's otherwise too close to tell if one is within that margin. Signs are counted likewise. A percentage is null where the mean size is within the margin. Agreement between methods doesn't show that they're right.", "quantities": [{"quantity": "Zr 3d5/2 binding energy from the clean face's vacuum level, in eV", "methods_and_checks": ["Plane-wave PAW DFT in VASP 6.6.1, as the difference of total energies with and without a core hole, corrected on a surface for the hole's periodic images. Each functional takes the same structure, which r²SCAN+rVV10 in our DFT code relaxed, mostly from a learned potential's proposal. Each element's binding energies are tied to one measured line, so the functionals' agreement on their size shows little, and it's their changes between members that test them. The runs have a frozen core, and on our test molecules r²SCAN's 2p shifts of Al, Si, P and S were on average 6 to 7% larger than all-electron PySCF's, by up to 0.6 eV, and some metals' were off by as large a share or more. A small shift whose initial- and final-state parts nearly cancel can be off by a larger one. A member with unlike atoms of an element gives the sort that its note names. Unless the quantity names an element, that atom can be of another element from one member to the next, as the one that binds comes first. Outside metals each face has its own zero, its vacuum level, so a change of binding energy between faces includes that of their potentials, and spectra wouldn't show it as it stands. Members can differ in their site and coverage, and their own records have the known errors."], "members": [{"member": "bare Ge(100), with buckled dimers (p(2×2))", "note": "3d5/2 of Zr in C6H18N3Zr, bonded to 3 N, and to 2 Ge of the surface; its own record has a doubt; its sort is unchecked against measurements. Its energy was slow to settle, probably as electrons drifted into a level that the hole pulls down, so every functional's value may include some or all of that transfer.", "r²SCAN": 185.4, "HSE06": 185.29, "PBEsol": 185.05}, {"member": "bare monoclinic HfO₂(-111)", "note": "3d5/2 of Zr in C6H18N3Zr, bonded to 3 N, and to 3 O of the surface; its own record has a doubt; its sort is unchecked against measurements", "r²SCAN": 186.31, "HSE06": 186.33, "PBEsol": 186.0}, {"member": "bare wurtzite ZnO(10-10)", "note": "3d5/2 of Zr in C6H18N3Zr, bonded to 3 N, and to 2 O of the surface; its sort is unchecked against measurements", "r²SCAN": 186.55, "HSE06": 186.63, "PBEsol": 186.21}], "agreement": {"margin": 0.1, "all methods": {"on_each_member's_sign": {"agree": 3, "disagree": 0}, "on_each_pair's_order": {"agree": 3, "disagree": 0}}, "HSE06 against r²SCAN": {"on_each_member's_sign": {"agree": 3, "disagree": 0}, "on_each_pair's_order": {"agree": 3, "disagree": 0}, "mean_difference": -0.00333, "mean_absolute_difference_as_percent_of_the_mean_size": 0.0, "mean_absolute_difference_in_changes_between_members_as_percent_of_their_mean_size": 16.5}, "PBEsol against r²SCAN": {"on_each_member's_sign": {"agree": 3, "disagree": 0}, "on_each_pair's_order": {"agree": 3, "disagree": 0}, "mean_difference": -0.333, "mean_absolute_difference_as_percent_of_the_mean_size": 0.2, "mean_absolute_difference_in_changes_between_members_as_percent_of_their_mean_size": 3.5}}}, {"quantity": "N 1s binding energy from the clean face's vacuum level, in eV", "methods_and_checks": ["Plane-wave PAW DFT in VASP 6.6.1, as the difference of total energies with and without a core hole, corrected on a surface for the hole's periodic images. Each functional takes the same structure, which r²SCAN+rVV10 in our DFT code relaxed, mostly from a learned potential's proposal. Each element's binding energies are tied to one measured line, so the functionals' agreement on their size shows little, and it's their changes between members that test them. The runs have a frozen core, and on our test molecules r²SCAN's 2p shifts of Al, Si, P and S were on average 6 to 7% larger than all-electron PySCF's, by up to 0.6 eV, and some metals' were off by as large a share or more. A small shift whose initial- and final-state parts nearly cancel can be off by a larger one. A member with unlike atoms of an element gives the sort that its note names. Unless the quantity names an element, that atom can be of another element from one member to the next, as the one that binds comes first. Outside metals each face has its own zero, its vacuum level, so a change of binding energy between faces includes that of their potentials, and spectra wouldn't show it as it stands. Members can differ in their site and coverage, and their own records have the known errors."], "members": [{"member": "bare Ge(100), with buckled dimers (p(2×2))", "note": "1s of N in C6H18N3Zr, bonded to 2 C and Zr, and to Ge of the surface; its sort is unchecked against measurements", "r²SCAN": 403.96, "HSE06": 404.0, "PBEsol": 404.01}, {"member": "bare monoclinic HfO₂(-111)", "note": "1s of N in C2H6N, bonded to 2 C, and to Hf of the surface; its own record has a doubt; its sort is unchecked against measurements", "r²SCAN": 402.09, "HSE06": 402.08, "PBEsol": 402.31}, {"member": "bare wurtzite ZnO(10-10)", "note": "1s of N in C2H6N, bonded to 2 C, and to 2 Zn of the surface; its sort is unchecked against measurements", "r²SCAN": 403.13, "HSE06": 403.14, "PBEsol": 403.35}], "agreement": {"margin": 0.1, "all methods": {"on_each_member's_sign": {"agree": 3, "disagree": 0}, "on_each_pair's_order": {"agree": 3, "disagree": 0}}, "HSE06 against r²SCAN": {"on_each_member's_sign": {"agree": 3, "disagree": 0}, "on_each_pair's_order": {"agree": 3, "disagree": 0}, "mean_difference": 0.0133, "mean_absolute_difference_as_percent_of_the_mean_size": 0.0, "mean_absolute_difference_in_changes_between_members_as_percent_of_their_mean_size": 2.7}, "PBEsol against r²SCAN": {"on_each_member's_sign": {"agree": 3, "disagree": 0}, "on_each_pair's_order": {"agree": 3, "disagree": 0}, "mean_difference": 0.163, "mean_absolute_difference_as_percent_of_the_mean_size": 0.0, "mean_absolute_difference_in_changes_between_members_as_percent_of_their_mean_size": 9.1}}}, {"quantity": "C 1s binding energy from the clean face's vacuum level, in eV", "methods_and_checks": ["Plane-wave PAW DFT in VASP 6.6.1, as the difference of total energies with and without a core hole, corrected on a surface for the hole's periodic images. Each functional takes the same structure, which r²SCAN+rVV10 in our DFT code relaxed, mostly from a learned potential's proposal. Each element's binding energies are tied to one measured line, so the functionals' agreement on their size shows little, and it's their changes between members that test them. The runs have a frozen core, and on our test molecules r²SCAN's 2p shifts of Al, Si, P and S were on average 6 to 7% larger than all-electron PySCF's, by up to 0.6 eV, and some metals' were off by as large a share or more. A small shift whose initial- and final-state parts nearly cancel can be off by a larger one. A member with unlike atoms of an element gives the sort that its note names. Unless the quantity names an element, that atom can be of another element from one member to the next, as the one that binds comes first. Outside metals each face has its own zero, its vacuum level, so a change of binding energy between faces includes that of their potentials, and spectra wouldn't show it as it stands. Members can differ in their site and coverage, and their own records have the known errors."], "members": [{"member": "bare Ge(100), with buckled dimers (p(2×2))", "note": "1s of C in C6H18N3Zr, bonded to 3 H and N; the mean of 5 at 291.18 and 1 at 290.94 in r²SCAN; its sort is unchecked against measurements", "r²SCAN": 291.14, "HSE06": 291.08, "PBEsol": 291.02}, {"member": "bare monoclinic HfO₂(-111)", "note": "1s of C in C6H18N3Zr, bonded to 3 H and N; its own record has a doubt; its sort is unchecked against measurements", "r²SCAN": 290.77, "HSE06": 290.81, "PBEsol": 290.73}, {"member": "bare wurtzite ZnO(10-10)", "note": "1s of C in C2H6N, bonded to 3 H and N; its sort is unchecked against measurements", "r²SCAN": 290.21, "HSE06": 290.22, "PBEsol": 290.2}], "agreement": {"margin": 0.1, "all methods": {"on_each_member's_sign": {"agree": 3, "disagree": 0}, "on_each_pair's_order": {"agree": 3, "disagree": 0}}, "HSE06 against r²SCAN": {"on_each_member's_sign": {"agree": 3, "disagree": 0}, "on_each_pair's_order": {"agree": 3, "disagree": 0}, "mean_difference": -0.00333, "mean_absolute_difference_as_percent_of_the_mean_size": 0.0, "mean_absolute_difference_in_changes_between_members_as_percent_of_their_mean_size": 10.8}, "PBEsol against r²SCAN": {"on_each_member's_sign": {"agree": 3, "disagree": 0}, "on_each_pair's_order": {"agree": 3, "disagree": 0}, "mean_difference": -0.0567, "mean_absolute_difference_as_percent_of_the_mean_size": 0.0, "mean_absolute_difference_in_changes_between_members_as_percent_of_their_mean_size": 11.8}}}, {"quantity": "shift from the substrate's own line, of a surface atom that the species has changed, in eV", "methods_and_checks": ["Plane-wave PAW DFT in VASP 6.6.1, as the difference of total energies with and without a core hole, corrected on a surface for the hole's periodic images. Each functional takes the same structure, which r²SCAN+rVV10 in our DFT code relaxed, mostly from a learned potential's proposal. Each element's binding energies are tied to one measured line, so the functionals' agreement on their size shows little, and it's their changes between members that test them. The runs have a frozen core, and on our test molecules r²SCAN's 2p shifts of Al, Si, P and S were on average 6 to 7% larger than all-electron PySCF's, by up to 0.6 eV, and some metals' were off by as large a share or more. A small shift whose initial- and final-state parts nearly cancel can be off by a larger one. A member with unlike atoms of an element gives the sort that its note names. Unless the quantity names an element, that atom can be of another element from one member to the next, as the one that binds comes first. Outside metals each face has its own zero, its vacuum level, so a change of binding energy between faces includes that of their potentials, and spectra wouldn't show it as it stands. Members can differ in their site and coverage, and their own records have the known errors."], "members": [{"member": "bare Ge(100), with buckled dimers (p(2×2))", "note": "3d5/2 of surface Ge bonded to 3 Ge, and to N of the species; its sort is unchecked against measurements", "r²SCAN": 0.13, "HSE06": 0.15, "PBEsol": 0.1}, {"member": "bare TiN(100)", "note": "2p3/2 of surface Ti bonded to 5 N, and to N of the species; the mean of 2 at -0.01 and 1 at 0.51 in r²SCAN; its own record has a doubt; its sort is unchecked against measurements", "r²SCAN": 0.17, "RPBE": 0.12, "PBEsol": 0.11}, {"member": "bare monoclinic HfO₂(-111)", "note": "1s of surface O bonded to 2 Hf, and to Zr of the species; its own record has a doubt; its sort is unchecked against measurements", "r²SCAN": -0.16, "HSE06": -0.16, "PBEsol": -0.15}, {"member": "bare wurtzite ZnO(10-10)", "note": "2p3/2 of surface Zn bonded to 3 O, and to N of the species; the mean of 2 at -0.03 and 2 at 0.54 in r²SCAN; its sort is unchecked against measurements", "r²SCAN": 0.26, "HSE06": 0.27, "PBEsol": 0.24}], "agreement": {"margin": 0.1, "all methods": {"on_each_member's_sign": {"agree": 3, "disagree": 0, "too_close_to_tell": 1}, "on_each_pair's_order": {"agree": 4, "disagree": 0, "too_close_to_tell": 2}}, "PBEsol against r²SCAN": {"on_each_member's_sign": {"agree": 3, "disagree": 0, "too_close_to_tell": 1}, "on_each_pair's_order": {"agree": 4, "disagree": 0, "too_close_to_tell": 2}, "mean_difference": -0.025, "mean_absolute_difference_as_percent_of_the_mean_size": 16.7, "mean_absolute_difference_in_changes_between_members_as_percent_of_their_mean_size": 16.9}, "HSE06 against r²SCAN": {"on_each_member's_sign": {"agree": 3, "disagree": 0}, "on_each_pair's_order": {"agree": 3, "disagree": 0}, "mean_difference": 0.01, "mean_absolute_difference_as_percent_of_the_mean_size": 5.5, "mean_absolute_difference_in_changes_between_members_as_percent_of_their_mean_size": 4.8}}}]}